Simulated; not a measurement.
{"material": "amorphous Zr₀.₈Ti₀.₂O₁.₄₅N₀.₃₆ on 4H-SiC", "family": "amorphous insulators on GaN and silicon carbide", "design": {"channel": "4H-SiC", "host": "Zr", "guest": "Ti", "share": 0.2, "nitrogen": 0.2}, "what": "one periodic stack of amorphous Zr₀.₈Ti₀.₂O₁.₄₅N₀.₃₆ and 4H-SiC(0001), with two interfaces", "formula": "Ti7Zr28C120H24N16O58Si120", "method": "Quenched from the melt with the learned potential PET-MAD, and partly relaxed in r²SCAN with the channel's inner planes held. The barriers use this stack's line-up, HSE06 edges for the channel, and dielectric-dependent PBE0 edges for the vibrating glass. The channel is two mirrored halves, whose backs are capped with hydrogen and face each other across a gap.", "check_against_measurements": {"summary": "Barriers for holes were compared with 18 photoemission values from three groups, mostly of simple oxides on GaN. A change of insulator within one group's values was 0.63 eV off, against 1.03 eV for predicting no change, but among the metal oxides alone it was hardly better than predicting no change. Barriers for electrons failed the same check (1.6 eV off, no better than no change), and oxynitrides, the interface's own dipole and the other properties are unchecked.", "properties": {"barrier for holes": {"bar": "missed, with an error in a change of 0.63 eV, where 0.5 was allowed and predicting no change gives 1.03", "least_change_taken_as_resolved": "0.65 eV"}}, "failed": {"barrier for electrons": "an error in a change of 1.63 eV, against a bar of 0.50 and 1.60 for predicting no change"}}, "known_limit": "Against 12 measured cases on GaN and SiC, ten of this method's conduction edges were within about 0.8 eV, as often high as low. MgO's was about 3 eV too low, and that of an oxide of Al and Ti 1.5 eV too high. So a change in the barrier for electrons between insulators was no better than predicting none.", "caveats": ["By our own rule, a cell is partly crystallised if its cations' strongest Bragg peak is over half a perfect crystal's. Glassy ones have 0.15 to 0.4 of it, and some lie between.", "The hybrid's gaps of these glasses can miss those of real films by about 2 eV either way. Silica's is 9.9 eV against a measured 8.9 (Afanas'ev and Stesmans, 2000), and MgO's barriers on GaN are 2.3 eV for holes and 0.1 for electrons, against a measured 1.2 and 2.8 (Supardan and colleagues, 2019)."], "quench_ps": 13.8, "partly_crystallised": false, "strongest_bragg_peak_of_the_cations": 0.453, "barriers_ev": {"electrons": -0.4, "holes": 1.39}, "r2scan_gap_at_one_k_point_ev": 1.853, "largest_force_left_ev_angstrom": 0.104, "structure_from_learned_potential": {"lattice_angstrom": [[9.228, 5.328, 0.0], [-9.228, 5.328, 0.0], [0.0, 0.0, 43.846]], "sites_fractional": [["Si", 0.0038, 0.5055, 0.6258], ["Si", 0.1665, 0.8341, 0.624], ["Si", 0.0025, 0.007, 0.6252], ["Si", 0.1705, 0.3378, 0.6249], ["Si", 0.3342, 0.6714, 0.6239], ["Si", 0.3337, 0.1626, 0.6276], ["Si", 0.5011, 0.5063, 0.6261], ["Si", 0.6695, 0.8419, 0.6252], ["Si", 0.5049, 0.0074, 0.623], ["Si", 0.6677, 0.3409, 0.6254], ["Si", 0.833, 0.6717, 0.6256], ["Si", 0.8412, 0.1779, 0.626], ["C", 0.1677, 0.6693, 0.6101], ["C", 0.3346, 0.001, 0.6101], ["C", 0.1708, 0.1697, 0.6115], ["C", 0.3362, 0.5047, 0.6109], ["C", 0.5029, 0.8385, 0.6104], ["C", 0.4978, 0.3359, 0.6123], ["C", 0.6672, 0.6722, 0.6112], ["C", 0.8354, 0.0063, 0.611], ["C", 0.6716, 0.1752, 0.611], ["C", 0.8357, 0.5057, 0.6115], ["C", 0.9999, 0.8371, 0.6114], ["C", 0.0053, 0.3405, 0.6105], ["Si", 0.1666, 0.6667, 0.5674], ["Si", 0.3334, 0.0004, 0.5675], ["Si", 0.1676, 0.167, 0.5681], ["Si", 0.3338, 0.5005, 0.5677], ["Si", 0.5006, 0.8341, 0.5673], ["Si", 0.4989, 0.3335, 0.5684], ["Si", 0.6666, 0.6676, 0.5678], ["Si", 0.8336, 0.001, 0.5678], ["Si", 0.6678, 0.1686, 0.5678], ["Si", 0.8338, 0.5009, 0.568], ["Si", 0.9996, 0.8338, 0.5678], ["Si", 0.0008, 0.3346, 0.5678], ["C", 0.1667, 0.5, 0.5534], ["C", 0.3333, 0.8333, 0.5534], ["C", 0.1667, 1.0, 0.5534], ["C", 0.3333, 0.3333, 0.5534], ["C", 0.5, 0.6667, 0.5534], ["C", 0.5, 0.1667, 0.5534], ["C", 0.6667, 0.5, 0.5534], ["C", 0.8333, 0.8333, 0.5534], ["C", 0.6667, 1.0, 0.5534], ["C", 0.8333, 0.3333, 0.5534], ["C", 0.0, 0.6667, 0.5534], ["C", 0.0, 0.1667, 0.5534], ["Si", 0.1667, 0.5, 0.5102], ["Si", 0.3333, 0.8333, 0.5102], ["Si", 0.1667, 1.0, 0.5102], ["Si", 0.3333, 0.3333, 0.5102], ["Si", 0.5, 0.6667, 0.5102], ["Si", 0.5, 0.1667, 0.5102], ["Si", 0.6667, 0.5, 0.5102], ["Si", 0.8333, 0.8333, 0.5102], ["Si", 0.6667, 1.0, 0.5102], ["Si", 0.8333, 0.3333, 0.5102], ["Si", 0.0, 0.6667, 0.5102], ["Si", 0.0, 0.1667, 0.5102], ["C", 0.1667, 0.6667, 0.4958], ["C", 0.3333, 0.0, 0.4958], ["C", 0.1667, 0.1667, 0.4958], ["C", 0.3333, 0.5, 0.4958], ["C", 0.5, 0.8333, 0.4958], ["C", 0.5, 0.3333, 0.4958], ["C", 0.6667, 0.6667, 0.4958], ["C", 0.8333, 0.0, 0.4958], ["C", 0.6667, 0.1667, 0.4958], ["C", 0.8333, 0.5, 0.4958], ["C", 0.0, 0.8333, 0.4958], ["C", 0.0, 0.3333, 0.4958], ["Si", 0.1667, 0.6667, 0.4527], ["Si", 0.3333, 0.0, 0.4527], ["Si", 0.1667, 0.1667, 0.4527], ["Si", 0.3333, 0.5, 0.4527], ["Si", 0.5, 0.8333, 0.4527], ["Si", 0.5, 0.3333, 0.4527], ["Si", 0.6667, 0.6667, 0.4527], ["Si", 0.8333, 0.0, 0.4527], ["Si", 0.6667, 0.1667, 0.4527], ["Si", 0.8333, 0.5, 0.4527], ["Si", 0.0, 0.8333, 0.4527], ["Si", 0.0, 0.3333, 0.4527], ["C", 1.0, 0.5, 0.4385], ["C", 0.1667, 0.8333, 0.4385], ["C", 0.0, 0.0, 0.4385], ["C", 0.1667, 0.3333, 0.4385], ["C", 0.3333, 0.6667, 0.4385], ["C", 0.3333, 0.1667, 0.4385], ["C", 0.5, 0.5, 0.4385], ["C", 0.6667, 0.8333, 0.4385], ["C", 0.5, 1.0, 0.4385], ["C", 0.6667, 0.3333, 0.4385], ["C", 0.8333, 0.6667, 0.4385], ["C", 0.8333, 0.1667, 0.4385], ["Si", 1.0, 0.5, 0.3953], ["Si", 0.1667, 0.8333, 0.3953], ["Si", 0.0, 0.0, 0.3953], ["Si", 0.1667, 0.3333, 0.3953], ["Si", 0.3333, 0.6667, 0.3953], ["Si", 0.3333, 0.1667, 0.3953], ["Si", 0.5, 0.5, 0.3953], ["Si", 0.6667, 0.8333, 0.3953], ["Si", 0.5, 1.0, 0.3953], ["Si", 0.6667, 0.3333, 0.3953], ["Si", 0.8333, 0.6667, 0.3953], ["Si", 0.8333, 0.1667, 0.3953], ["C", 0.1667, 0.6667, 0.3809], ["C", 0.3333, 0.0, 0.3809], ["C", 0.1667, 0.1667, 0.3809], ["C", 0.3333, 0.5, 0.3809], ["C", 0.5, 0.8333, 0.3809], ["C", 0.5, 0.3333, 0.3809], ["C", 0.6667, 0.6667, 0.3809], ["C", 0.8333, 0.0, 0.3809], ["C", 0.6667, 0.1667, 0.3809], ["C", 0.8333, 0.5, 0.3809], ["C", 0.0, 0.8333, 0.3809], ["C", 0.0, 0.3333, 0.3809], ["H", 0.1667, 0.6667, 0.3565], ["H", 0.3333, 0.0, 0.3565], ["H", 0.1667, 0.1667, 0.3565], ["H", 0.3333, 0.5, 0.3565], ["H", 0.5, 0.8333, 0.3565], ["H", 0.5, 0.3333, 0.3565], ["H", 0.6667, 0.6667, 0.3565], ["H", 0.8333, 0.0, 0.3565], ["H", 0.6667, 0.1667, 0.3565], ["H", 0.8333, 0.5, 0.3565], ["H", 0.0, 0.8333, 0.3565], ["H", 0.0, 0.3333, 0.3565], ["Si", 0.9963, 0.4999, 0.9985], ["Si", 0.167, 0.8383, 0.9994], ["Si", 0.9985, 0.0032, 0.9986], ["Si", 0.1651, 0.3334, 0.9988], ["Si", 0.3301, 0.6667, 0.9994], ["Si", 0.3328, 0.169, 0.9996], ["Si", 0.5003, 0.5015, 0.0004], ["Si", 0.6648, 0.8333, 0.9997], ["Si", 0.5018, 0.0028, 0.0009], ["Si", 0.6646, 0.3345, 0.0003], ["Si", 0.8318, 0.668, 0.9998], ["Si", 0.8308, 0.1681, 0.9996], ["C", 0.1629, 0.6681, 0.0133], ["C", 0.3335, 0.0029, 0.0142], ["C", 0.1655, 0.1683, 0.0136], ["C", 0.3309, 0.4997, 0.0136], ["C", 0.4981, 0.8331, 0.0142], ["C", 0.4984, 0.3338, 0.0144], ["C", 0.6658, 0.6675, 0.0146], ["C", 0.8322, 0.0016, 0.0138], ["C", 0.6667, 0.169, 0.0147], ["C", 0.8325, 0.5013, 0.0138], ["C", 0.9999, 0.8366, 0.0135], ["C", 1.0, 0.3352, 0.0134], ["Si", 0.1656, 0.6669, 0.0569], ["Si", 0.3332, 0.0005, 0.0574], ["Si", 0.1662, 0.167, 0.0571], ["Si", 0.3326, 0.4997, 0.057], ["Si", 0.4997, 0.8331, 0.0572], ["Si", 0.4996, 0.3332, 0.0574], ["Si", 0.6665, 0.6668, 0.0574], ["Si", 0.8333, 0.0003, 0.057], ["Si", 0.6668, 0.167, 0.0575], ["Si", 0.8335, 0.5003, 0.0571], ["Si", 0.0001, 0.8341, 0.057], ["Si", 0.0003, 0.3338, 0.0569], ["C", 0.1667, 0.5, 0.0717], ["C", 0.3333, 0.8333, 0.0717], ["C", 0.1667, 1.0, 0.0717], ["C", 0.3333, 0.3333, 0.0717], ["C", 0.5, 0.6667, 0.0717], ["C", 0.5, 0.1667, 0.0717], ["C", 0.6667, 0.5, 0.0717], ["C", 0.8333, 0.8333, 0.0717], ["C", 0.6667, 1.0, 0.0717], ["C", 0.8333, 0.3333, 0.0717], ["C", 0.0, 0.6667, 0.0717], ["C", 0.0, 0.1667, 0.0717], ["Si", 0.1667, 0.5, 0.1149], ["Si", 0.3333, 0.8333, 0.1149], ["Si", 0.1667, 1.0, 0.1149], ["Si", 0.3333, 0.3333, 0.1149], ["Si", 0.5, 0.6667, 0.1149], ["Si", 0.5, 0.1667, 0.1149], ["Si", 0.6667, 0.5, 0.1149], ["Si", 0.8333, 0.8333, 0.1149], ["Si", 0.6667, 1.0, 0.1149], ["Si", 0.8333, 0.3333, 0.1149], ["Si", 0.0, 0.6667, 0.1149], ["Si", 0.0, 0.1667, 0.1149], ["C", 0.1667, 0.6667, 0.1292], ["C", 0.3333, 0.0, 0.1292], ["C", 0.1667, 0.1667, 0.1292], ["C", 0.3333, 0.5, 0.1292], ["C", 0.5, 0.8333, 0.1292], ["C", 0.5, 0.3333, 0.1292], ["C", 0.6667, 0.6667, 0.1292], ["C", 0.8333, 0.0, 0.1292], ["C", 0.6667, 0.1667, 0.1292], ["C", 0.8333, 0.5, 0.1292], ["C", 0.0, 0.8333, 0.1292], ["C", 0.0, 0.3333, 0.1292], ["Si", 0.1667, 0.6667, 0.1723], ["Si", 0.3333, 0.0, 0.1723], ["Si", 0.1667, 0.1667, 0.1723], ["Si", 0.3333, 0.5, 0.1723], ["Si", 0.5, 0.8333, 0.1723], ["Si", 0.5, 0.3333, 0.1723], ["Si", 0.6667, 0.6667, 0.1723], ["Si", 0.8333, 0.0, 0.1723], ["Si", 0.6667, 0.1667, 0.1723], ["Si", 0.8333, 0.5, 0.1723], ["Si", 0.0, 0.8333, 0.1723], ["Si", 0.0, 0.3333, 0.1723], ["C", 1.0, 0.5, 0.1865], ["C", 0.1667, 0.8333, 0.1865], ["C", 0.0, 0.0, 0.1865], ["C", 0.1667, 0.3333, 0.1865], ["C", 0.3333, 0.6667, 0.1865], ["C", 0.3333, 0.1667, 0.1865], ["C", 0.5, 0.5, 0.1865], ["C", 0.6667, 0.8333, 0.1865], ["C", 0.5, 1.0, 0.1865], ["C", 0.6667, 0.3333, 0.1865], ["C", 0.8333, 0.6667, 0.1865], ["C", 0.8333, 0.1667, 0.1865], ["Si", 1.0, 0.5, 0.2297], ["Si", 0.1667, 0.8333, 0.2297], ["Si", 0.0, 0.0, 0.2297], ["Si", 0.1667, 0.3333, 0.2297], ["Si", 0.3333, 0.6667, 0.2297], ["Si", 0.3333, 0.1667, 0.2297], ["Si", 0.5, 0.5, 0.2297], ["Si", 0.6667, 0.8333, 0.2297], ["Si", 0.5, 1.0, 0.2297], ["Si", 0.6667, 0.3333, 0.2297], ["Si", 0.8333, 0.6667, 0.2297], ["Si", 0.8333, 0.1667, 0.2297], ["C", 0.1667, 0.6667, 0.2441], ["C", 0.3333, 0.0, 0.2441], ["C", 0.1667, 0.1667, 0.2441], ["C", 0.3333, 0.5, 0.2441], ["C", 0.5, 0.8333, 0.2441], ["C", 0.5, 0.3333, 0.2441], ["C", 0.6667, 0.6667, 0.2441], ["C", 0.8333, 0.0, 0.2441], ["C", 0.6667, 0.1667, 0.2441], ["C", 0.8333, 0.5, 0.2441], ["C", 0.0, 0.8333, 0.2441], ["C", 0.0, 0.3333, 0.2441], ["H", 0.1667, 0.6667, 0.2685], ["H", 0.3333, 0.0, 0.2685], ["H", 0.1667, 0.1667, 0.2685], ["H", 0.3333, 0.5, 0.2685], ["H", 0.5, 0.8333, 0.2685], ["H", 0.5, 0.3333, 0.2685], ["H", 0.6667, 0.6667, 0.2685], ["H", 0.8333, 0.0, 0.2685], ["H", 0.6667, 0.1667, 0.2685], ["H", 0.8333, 0.5, 0.2685], ["H", 0.0, 0.8333, 0.2685], ["H", 0.0, 0.3333, 0.2685], ["Zr", 0.1263, 0.8515, 0.7534], ["O", 0.8189, 0.6764, 0.6635], ["O", 0.3315, 0.4937, 0.9079], ["Zr", 0.3621, 0.0443, 0.8115], ["O", 0.1843, 0.671, 0.9062], ["Zr", 0.3432, 0.2287, 0.7474], ["O", 0.4736, 0.8304, 0.8992], ["O", 0.1835, 0.8596, 0.9612], ["N", 0.5058, 0.5061, 0.8485], ["Zr", 0.6907, 0.0587, 0.6923], ["O", 0.6666, 0.3343, 0.963], ["O", 0.133, 0.787, 0.8392], ["O", 0.9545, 0.4419, 0.8437], ["O", 0.2993, 0.955, 0.9033], ["O", 0.527, 0.3643, 0.7216], ["N", 0.0013, 0.8681, 0.908], ["O", 0.8481, 0.024, 0.7119], ["O", 0.6696, 0.6756, 0.8998], ["O", 0.2407, 0.0776, 0.8451], ["O", 0.6413, 0.5037, 0.7753], ["O", 0.4752, 0.8817, 0.7109], ["Zr", 0.8683, 0.8573, 0.6937], ["O", 0.6636, 0.3645, 0.6626], ["O", 0.1614, 0.3279, 0.9594], ["Zr", 0.6194, 0.6836, 0.7623], ["N", 0.8348, 0.1792, 0.9602], ["O", 0.5137, 0.2361, 0.8353], ["O", 0.013, 0.5199, 0.663], ["O", 0.4344, 0.9833, 0.8505], ["O", 0.0219, 0.8847, 0.7206], ["Zr", 0.0027, 0.3466, 0.7682], ["Zr", 0.1576, 0.5056, 0.9316], ["Zr", 0.4814, 0.6465, 0.8772], ["N", 0.1825, 0.5208, 0.7864], ["Zr", 0.3732, 0.3493, 0.9319], ["O", 0.3247, 0.1724, 0.9619], ["Zr", 0.036, 0.2276, 0.6948], ["O", 0.1748, 0.3364, 0.662], ["O", 0.6484, 0.0696, 0.7978], ["Ti", 0.1475, 0.9901, 0.9331], ["N", 0.6789, 0.1746, 0.729], ["Ti", 0.5292, 0.4292, 0.8126], ["N", 0.9569, 0.005, 0.8392], ["Ti", 0.957, 0.1569, 0.9363], ["O", 0.6378, 0.8544, 0.8517], ["O", 0.4684, 0.5817, 0.7953], ["Ti", 0.9869, 0.3095, 0.8625], ["O", 0.1793, 0.2234, 0.7283], ["Zr", 0.7035, 0.3669, 0.7485], ["N", 0.023, 0.3867, 0.7219], ["Zr", 0.3578, 0.8453, 0.9377], ["O", 0.5015, 0.0013, 0.9636], ["Zr", 0.7259, 0.2644, 0.8221], ["O", 0.6157, 0.1583, 0.9006], ["N", 0.8531, 0.1892, 0.6644], ["O", 0.5155, 0.3514, 0.9002], ["O", 0.513, 0.0157, 0.6608], ["Ti", 0.669, 0.4928, 0.6905], ["Zr", 0.2817, 0.7848, 0.8677], ["O", 0.1513, 0.3281, 0.839], ["Zr", 0.5314, 0.0136, 0.7557], ["O", 0.5296, 0.8204, 0.764], ["O", 0.8314, 0.6764, 0.9628], ["Ti", 0.2982, 0.5072, 0.8184], ["Zr", 0.4146, 0.1482, 0.881], ["O", 0.3423, 0.6754, 0.6612], ["O", 0.8157, 0.4744, 0.8999], ["O", 0.3329, 0.0397, 0.73], ["O", 0.4939, 0.4901, 0.9633], ["O", 0.3336, 0.1289, 0.6643], ["Zr", 0.3295, 0.9562, 0.6877], ["O", 0.7764, 0.8357, 0.7853], ["N", 0.8227, 0.5153, 0.7147], ["O", 0.9633, 0.1586, 0.7885], ["O", 0.6663, 0.8489, 0.664], ["N", 0.3246, 0.6422, 0.8472], ["O", 0.8692, 0.7011, 0.8506], ["O", 0.9782, 0.7112, 0.7811], ["Zr", 0.6712, 0.01, 0.8842], ["N", 0.9819, 0.3117, 0.9062], ["Zr", 0.6997, 0.5303, 0.875], ["O", 0.6744, 0.6943, 0.7147], ["Zr", 0.1203, 0.1489, 0.8133], ["O", 0.5121, 0.5282, 0.6644], ["N", 0.8463, 0.3871, 0.7848], ["Zr", 0.035, 0.898, 0.8628], ["O", 0.2388, 0.1584, 0.9058], ["O", 0.999, 0.012, 0.6627], ["N", 0.1692, 0.7131, 0.7258], ["O", 0.7243, 0.4626, 0.8297], ["Ti", 0.0136, 0.5441, 0.7045], ["Zr", 0.8094, 0.8091, 0.9344], ["O", 0.9881, 0.4852, 0.9603], ["Zr", 0.4839, 0.68, 0.6907], ["N", 0.8043, 0.1585, 0.8499], ["Zr", 0.7701, 0.9702, 0.816], ["O", 0.3385, 0.3078, 0.7946], ["O", 0.1935, 0.0392, 0.7827], ["N", 0.3111, 0.6618, 0.9607], ["O", 0.8167, 0.9993, 0.9105], ["N", 0.0017, 0.0095, 0.9584], ["O", 0.3214, 0.8769, 0.7797], ["Zr", 0.7827, 0.3219, 0.9299], ["O", 0.1668, 0.829, 0.6614], ["Zr", 0.3064, 0.6791, 0.7548], ["Zr", 0.9434, 0.6059, 0.8188], ["O", 0.3961, 0.5837, 0.73], ["O", 0.6712, 0.8304, 0.9627], ["O", 0.5039, 0.1884, 0.7766]]}, "structure_after_r2scan": {"lattice_angstrom": [[9.228, 5.328, 0.0], [-9.228, 5.328, 0.0], [0.0, 0.0, 43.846]], "sites_fractional": [["Si", 0.0026, 0.5027, 0.6261], ["Si", 0.1671, 0.8322, 0.6243], ["Si", 0.0012, 0.0028, 0.6255], ["Si", 0.1693, 0.3353, 0.625], ["Si", 0.3327, 0.6678, 0.6237], ["Si", 0.334, 0.1632, 0.6265], ["Si", 0.5, 0.5033, 0.6261], ["Si", 0.6677, 0.8375, 0.6253], ["Si", 0.5053, 0.0061, 0.6224], ["Si", 0.6666, 0.3379, 0.6253], ["Si", 0.8315, 0.6673, 0.6258], ["Si", 0.8402, 0.1741, 0.6259], ["C", 0.1666, 0.6672, 0.6103], ["C", 0.3344, 0.9999, 0.6101], ["C", 0.1689, 0.167, 0.6116], ["C", 0.335, 0.5016, 0.6107], ["C", 0.5018, 0.836, 0.6104], ["C", 0.4979, 0.3345, 0.6119], ["C", 0.6667, 0.6693, 0.6113], ["C", 0.8346, 0.0026, 0.6112], ["C", 0.6719, 0.1737, 0.6107], ["C", 0.8349, 0.5028, 0.6116], ["C", 0.9997, 0.8342, 0.6118], ["C", 0.0044, 0.3382, 0.6107], ["Si", 0.1663, 0.6663, 0.5675], ["Si", 0.3332, 1.0, 0.5673], ["Si", 0.1671, 0.1665, 0.5681], ["Si", 0.3336, 0.4998, 0.5677], ["Si", 0.5005, 0.8336, 0.5674], ["Si", 0.499, 0.3333, 0.5682], ["Si", 0.6665, 0.6671, 0.5679], ["Si", 0.8334, 0.0003, 0.568], ["Si", 0.6682, 0.1686, 0.5676], ["Si", 0.8337, 0.5004, 0.5681], ["Si", 0.9995, 0.8332, 0.568], ["Si", 0.0007, 0.3343, 0.5679], ["C", 0.1667, 0.5, 0.5534], ["C", 0.3333, 0.8333, 0.5534], ["C", 0.1667, 1.0, 0.5534], ["C", 0.3333, 0.3333, 0.5534], ["C", 0.5, 0.6667, 0.5534], ["C", 0.5, 0.1667, 0.5534], ["C", 0.6667, 0.5, 0.5534], ["C", 0.8333, 0.8333, 0.5534], ["C", 0.6667, 1.0, 0.5534], ["C", 0.8333, 0.3333, 0.5534], ["C", 0.0, 0.6667, 0.5534], ["C", 0.0, 0.1667, 0.5534], ["Si", 0.1667, 0.5, 0.5102], ["Si", 0.3333, 0.8333, 0.5102], ["Si", 0.1667, 1.0, 0.5102], ["Si", 0.3333, 0.3333, 0.5102], ["Si", 0.5, 0.6667, 0.5102], ["Si", 0.5, 0.1667, 0.5102], ["Si", 0.6667, 0.5, 0.5102], ["Si", 0.8333, 0.8333, 0.5102], ["Si", 0.6667, 1.0, 0.5102], ["Si", 0.8333, 0.3333, 0.5102], ["Si", 0.0, 0.6667, 0.5102], ["Si", 0.0, 0.1667, 0.5102], ["C", 0.1667, 0.6667, 0.4958], ["C", 0.3333, 0.0, 0.4958], ["C", 0.1667, 0.1667, 0.4958], ["C", 0.3333, 0.5, 0.4958], ["C", 0.5, 0.8333, 0.4958], ["C", 0.5, 0.3333, 0.4958], ["C", 0.6667, 0.6667, 0.4958], ["C", 0.8333, 0.0, 0.4958], ["C", 0.6667, 0.1667, 0.4958], ["C", 0.8333, 0.5, 0.4958], ["C", 0.0, 0.8333, 0.4958], ["C", 0.0, 0.3333, 0.4958], ["Si", 0.1667, 0.6667, 0.4527], ["Si", 0.3333, 0.0, 0.4527], ["Si", 0.1667, 0.1667, 0.4527], ["Si", 0.3333, 0.5, 0.4527], ["Si", 0.5, 0.8333, 0.4527], ["Si", 0.5, 0.3333, 0.4527], ["Si", 0.6667, 0.6667, 0.4527], ["Si", 0.8333, 0.0, 0.4527], ["Si", 0.6667, 0.1667, 0.4527], ["Si", 0.8333, 0.5, 0.4527], ["Si", 0.0, 0.8333, 0.4527], ["Si", 0.0, 0.3333, 0.4527], ["C", 1.0, 0.5, 0.4385], ["C", 0.1667, 0.8333, 0.4385], ["C", 0.0, 0.0, 0.4385], ["C", 0.1667, 0.3333, 0.4385], ["C", 0.3333, 0.6667, 0.4385], ["C", 0.3333, 0.1667, 0.4385], ["C", 0.5, 0.5, 0.4385], ["C", 0.6667, 0.8333, 0.4385], ["C", 0.5, 1.0, 0.4385], ["C", 0.6667, 0.3333, 0.4385], ["C", 0.8333, 0.6667, 0.4385], ["C", 0.8333, 0.1667, 0.4385], ["Si", 1.0, 0.5, 0.3953], ["Si", 0.1667, 0.8333, 0.3953], ["Si", 0.0, 0.0, 0.3953], ["Si", 0.1667, 0.3333, 0.3953], ["Si", 0.3333, 0.6667, 0.3953], ["Si", 0.3333, 0.1667, 0.3953], ["Si", 0.5, 0.5, 0.3953], ["Si", 0.6667, 0.8333, 0.3953], ["Si", 0.5, 1.0, 0.3953], ["Si", 0.6667, 0.3333, 0.3953], ["Si", 0.8333, 0.6667, 0.3953], ["Si", 0.8333, 0.1667, 0.3953], ["C", 0.1667, 0.6667, 0.3809], ["C", 0.3333, 0.0, 0.3809], ["C", 0.1667, 0.1667, 0.3809], ["C", 0.3333, 0.5, 0.3809], ["C", 0.5, 0.8333, 0.3809], ["C", 0.5, 0.3333, 0.3809], ["C", 0.6667, 0.6667, 0.3809], ["C", 0.8333, 0.0, 0.3809], ["C", 0.6667, 0.1667, 0.3809], ["C", 0.8333, 0.5, 0.3809], ["C", 0.0, 0.8333, 0.3809], ["C", 0.0, 0.3333, 0.3809], ["H", 0.1667, 0.6667, 0.3565], ["H", 0.3333, 0.0, 0.3565], ["H", 0.1667, 0.1667, 0.3565], ["H", 0.3333, 0.5, 0.3565], ["H", 0.5, 0.8333, 0.3565], ["H", 0.5, 0.3333, 0.3565], ["H", 0.6667, 0.6667, 0.3565], ["H", 0.8333, 0.0, 0.3565], ["H", 0.6667, 0.1667, 0.3565], ["H", 0.8333, 0.5, 0.3565], ["H", 0.0, 0.8333, 0.3565], ["H", 0.0, 0.3333, 0.3565], ["Si", 0.9953, 0.4945, 0.9986], ["Si", 0.1666, 0.8337, 0.9996], ["Si", 0.9977, 0.9982, 0.9988], ["Si", 0.1647, 0.3286, 0.9992], ["Si", 0.3292, 0.6621, 0.9995], ["Si", 0.3319, 0.1646, 0.0001], ["Si", 0.4994, 0.4971, 0.0005], ["Si", 0.6638, 0.8288, 0.9999], ["Si", 0.4997, 0.9976, 0.0008], ["Si", 0.6634, 0.3302, 0.0007], ["Si", 0.831, 0.6637, 0.0001], ["Si", 0.8301, 0.1631, 0.0002], ["C", 0.162, 0.664, 0.0133], ["C", 0.3327, 0.9988, 0.0143], ["C", 0.1645, 0.1639, 0.0139], ["C", 0.3308, 0.4961, 0.0137], ["C", 0.4976, 0.8293, 0.0142], ["C", 0.498, 0.3303, 0.0147], ["C", 0.665, 0.6636, 0.0147], ["C", 0.8314, 0.997, 0.0139], ["C", 0.6652, 0.1645, 0.0146], ["C", 0.8318, 0.4973, 0.0137], ["C", 0.9994, 0.8323, 0.0135], ["C", 0.9995, 0.331, 0.0137], ["Si", 0.1653, 0.6661, 0.0569], ["Si", 0.3331, 0.9998, 0.0574], ["Si", 0.1659, 0.1662, 0.0571], ["Si", 0.3326, 0.4992, 0.0571], ["Si", 0.4995, 0.8323, 0.0572], ["Si", 0.4996, 0.3326, 0.0575], ["Si", 0.6662, 0.666, 0.0574], ["Si", 0.8332, 0.9994, 0.0571], ["Si", 0.6664, 0.1661, 0.0575], ["Si", 0.8334, 0.4997, 0.0571], ["Si", 0.0001, 0.8334, 0.057], ["Si", 0.0002, 0.333, 0.0571], ["C", 0.1667, 0.5, 0.0717], ["C", 0.3333, 0.8333, 0.0717], ["C", 0.1667, 1.0, 0.0717], ["C", 0.3333, 0.3333, 0.0717], ["C", 0.5, 0.6667, 0.0717], ["C", 0.5, 0.1667, 0.0717], ["C", 0.6667, 0.5, 0.0717], ["C", 0.8333, 0.8333, 0.0717], ["C", 0.6667, 1.0, 0.0717], ["C", 0.8333, 0.3333, 0.0717], ["C", 0.0, 0.6667, 0.0717], ["C", 0.0, 0.1667, 0.0717], ["Si", 0.1667, 0.5, 0.1149], ["Si", 0.3333, 0.8333, 0.1149], ["Si", 0.1667, 1.0, 0.1149], ["Si", 0.3333, 0.3333, 0.1149], ["Si", 0.5, 0.6667, 0.1149], ["Si", 0.5, 0.1667, 0.1149], ["Si", 0.6667, 0.5, 0.1149], ["Si", 0.8333, 0.8333, 0.1149], ["Si", 0.6667, 1.0, 0.1149], ["Si", 0.8333, 0.3333, 0.1149], ["Si", 0.0, 0.6667, 0.1149], ["Si", 0.0, 0.1667, 0.1149], ["C", 0.1667, 0.6667, 0.1292], ["C", 0.3333, 0.0, 0.1292], ["C", 0.1667, 0.1667, 0.1292], ["C", 0.3333, 0.5, 0.1292], ["C", 0.5, 0.8333, 0.1292], ["C", 0.5, 0.3333, 0.1292], ["C", 0.6667, 0.6667, 0.1292], ["C", 0.8333, 0.0, 0.1292], ["C", 0.6667, 0.1667, 0.1292], ["C", 0.8333, 0.5, 0.1292], ["C", 0.0, 0.8333, 0.1292], ["C", 0.0, 0.3333, 0.1292], ["Si", 0.1667, 0.6667, 0.1723], ["Si", 0.3333, 0.0, 0.1723], ["Si", 0.1667, 0.1667, 0.1723], ["Si", 0.3333, 0.5, 0.1723], ["Si", 0.5, 0.8333, 0.1723], ["Si", 0.5, 0.3333, 0.1723], ["Si", 0.6667, 0.6667, 0.1723], ["Si", 0.8333, 0.0, 0.1723], ["Si", 0.6667, 0.1667, 0.1723], ["Si", 0.8333, 0.5, 0.1723], ["Si", 0.0, 0.8333, 0.1723], ["Si", 0.0, 0.3333, 0.1723], ["C", 1.0, 0.5, 0.1865], ["C", 0.1667, 0.8333, 0.1865], ["C", 0.0, 0.0, 0.1865], ["C", 0.1667, 0.3333, 0.1865], ["C", 0.3333, 0.6667, 0.1865], ["C", 0.3333, 0.1667, 0.1865], ["C", 0.5, 0.5, 0.1865], ["C", 0.6667, 0.8333, 0.1865], ["C", 0.5, 1.0, 0.1865], ["C", 0.6667, 0.3333, 0.1865], ["C", 0.8333, 0.6667, 0.1865], ["C", 0.8333, 0.1667, 0.1865], ["Si", 1.0, 0.5, 0.2297], ["Si", 0.1667, 0.8333, 0.2297], ["Si", 0.0, 0.0, 0.2297], ["Si", 0.1667, 0.3333, 0.2297], ["Si", 0.3333, 0.6667, 0.2297], ["Si", 0.3333, 0.1667, 0.2297], ["Si", 0.5, 0.5, 0.2297], ["Si", 0.6667, 0.8333, 0.2297], ["Si", 0.5, 1.0, 0.2297], ["Si", 0.6667, 0.3333, 0.2297], ["Si", 0.8333, 0.6667, 0.2297], ["Si", 0.8333, 0.1667, 0.2297], ["C", 0.1667, 0.6667, 0.2441], ["C", 0.3333, 0.0, 0.2441], ["C", 0.1667, 0.1667, 0.2441], ["C", 0.3333, 0.5, 0.2441], ["C", 0.5, 0.8333, 0.2441], ["C", 0.5, 0.3333, 0.2441], ["C", 0.6667, 0.6667, 0.2441], ["C", 0.8333, 0.0, 0.2441], ["C", 0.6667, 0.1667, 0.2441], ["C", 0.8333, 0.5, 0.2441], ["C", 0.0, 0.8333, 0.2441], ["C", 0.0, 0.3333, 0.2441], ["H", 0.1667, 0.6667, 0.2685], ["H", 0.3333, 0.0, 0.2685], ["H", 0.1667, 0.1667, 0.2685], ["H", 0.3333, 0.5, 0.2685], ["H", 0.5, 0.8333, 0.2685], ["H", 0.5, 0.3333, 0.2685], ["H", 0.6667, 0.6667, 0.2685], ["H", 0.8333, 0.0, 0.2685], ["H", 0.6667, 0.1667, 0.2685], ["H", 0.8333, 0.5, 0.2685], ["H", 0.0, 0.8333, 0.2685], ["H", 0.0, 0.3333, 0.2685], ["Zr", 0.1128, 0.8182, 0.753], ["O", 0.8164, 0.6664, 0.6638], ["O", 0.3313, 0.4795, 0.908], ["Zr", 0.3293, 0.9896, 0.8136], ["O", 0.1802, 0.6542, 0.9063], ["Zr", 0.3298, 0.2039, 0.7496], ["O", 0.4682, 0.8086, 0.8984], ["O", 0.1828, 0.8519, 0.9612], ["N", 0.5089, 0.4893, 0.846], ["Zr", 0.6881, 0.0496, 0.6918], ["O", 0.6628, 0.3257, 0.9633], ["O", 0.1505, 0.7847, 0.8356], ["O", 0.0092, 0.4715, 0.8503], ["O", 0.2885, 0.9313, 0.9023], ["O", 0.5177, 0.3444, 0.7232], ["N", 0.9951, 0.8567, 0.908], ["O", 0.8414, 0.01, 0.7119], ["O", 0.6701, 0.6542, 0.8991], ["O", 0.2264, 0.052, 0.8467], ["O", 0.6152, 0.4691, 0.7781], ["O", 0.4691, 0.8768, 0.708], ["Zr", 0.8587, 0.8413, 0.6938], ["O", 0.6595, 0.3555, 0.6627], ["O", 0.1612, 0.3199, 0.96], ["Zr", 0.5985, 0.6485, 0.7611], ["N", 0.8328, 0.1681, 0.9607], ["O", 0.486, 0.2012, 0.836], ["O", 0.0088, 0.512, 0.6634], ["O", 0.4367, 0.9591, 0.8505], ["O", 0.0034, 0.8551, 0.7217], ["Zr", 0.9786, 0.306, 0.7681], ["Zr", 0.1558, 0.4922, 0.9325], ["Zr", 0.4831, 0.6285, 0.8763], ["N", 0.1456, 0.481, 0.7887], ["Zr", 0.376, 0.3397, 0.9323], ["O", 0.3241, 0.1657, 0.9625], ["Zr", 0.0326, 0.2085, 0.6937], ["O", 0.1712, 0.3299, 0.6622], ["O", 0.6448, 0.0262, 0.7941], ["Ti", 0.1416, 0.9765, 0.9333], ["N", 0.6662, 0.1556, 0.7295], ["Ti", 0.5179, 0.3825, 0.8153], ["N", 0.9456, 0.9698, 0.8392], ["Ti", 0.9497, 0.1403, 0.9364], ["O", 0.6354, 0.835, 0.8516], ["O", 0.4244, 0.5742, 0.7893], ["Ti", 0.9833, 0.3014, 0.8634], ["O", 0.1715, 0.2003, 0.7291], ["Zr", 0.6922, 0.3448, 0.7487], ["N", 0.004, 0.3548, 0.7224], ["Zr", 0.3568, 0.835, 0.937], ["O", 0.496, 0.9904, 0.9635], ["Zr", 0.6803, 0.2046, 0.8185], ["O", 0.6046, 0.1354, 0.902], ["N", 0.8518, 0.1802, 0.6645], ["O", 0.5143, 0.3344, 0.9], ["O", 0.517, 0.0198, 0.66], ["Ti", 0.6597, 0.4789, 0.6912], ["Zr", 0.2728, 0.7523, 0.867], ["O", 0.1385, 0.2989, 0.841], ["Zr", 0.5148, 0.9822, 0.7539], ["O", 0.5244, 0.796, 0.7572], ["O", 0.8299, 0.67, 0.9629], ["Ti", 0.2814, 0.4768, 0.8176], ["Zr", 0.4067, 0.1279, 0.8819], ["O", 0.3372, 0.6665, 0.6609], ["O", 0.8174, 0.4559, 0.9015], ["O", 0.3212, 0.0174, 0.7308], ["O", 0.4936, 0.484, 0.9633], ["O", 0.3349, 0.1355, 0.6636], ["Zr", 0.3361, 0.9697, 0.686], ["O", 0.7533, 0.7914, 0.7859], ["N", 0.8116, 0.4949, 0.7158], ["O", 0.9541, 0.123, 0.7888], ["O", 0.663, 0.8406, 0.6641], ["N", 0.3251, 0.6165, 0.8468], ["O", 0.8763, 0.6639, 0.8502], ["O", 0.9735, 0.6827, 0.7824], ["Zr", 0.6633, 0.9939, 0.8827], ["N", 0.9804, 0.2951, 0.9068], ["Zr", 0.7045, 0.5075, 0.8754], ["O", 0.6634, 0.6714, 0.714], ["Zr", 0.1121, 0.1242, 0.8151], ["O", 0.5081, 0.5203, 0.6642], ["N", 0.8278, 0.3526, 0.7866], ["Zr", 0.0275, 0.8668, 0.8625], ["O", 0.2408, 0.1442, 0.907], ["O", 0.9966, 0.0027, 0.6635], ["N", 0.1515, 0.6734, 0.7285], ["O", 0.7163, 0.4162, 0.8323], ["Ti", 0.0017, 0.5167, 0.7053], ["Zr", 0.8011, 0.7948, 0.9342], ["O", 0.9867, 0.4748, 0.9606], ["Zr", 0.4734, 0.671, 0.6909], ["N", 0.7955, 0.1519, 0.8487], ["Zr", 0.7654, 0.9376, 0.8148], ["O", 0.3244, 0.293, 0.7962], ["O", 0.1856, 0.0158, 0.7834], ["N", 0.3086, 0.6537, 0.9607], ["O", 0.8057, 0.9849, 0.9105], ["N", 0.9977, 0.9994, 0.9584], ["O", 0.3094, 0.8407, 0.779], ["Zr", 0.7738, 0.3006, 0.9312], ["O", 0.1733, 0.8302, 0.6619], ["Zr", 0.2906, 0.6389, 0.7577], ["Zr", 0.9351, 0.5565, 0.8176], ["O", 0.3731, 0.5546, 0.7272], ["O", 0.6687, 0.8226, 0.9628], ["O", 0.494, 0.1518, 0.78]]}, "definitions": "The barrier for holes is the channel's valence edge less the insulator's, and that for electrons is the insulator's conduction edge less the channel's. By our own rule, the glass's valence edge passes over one filled level for every 20 anions, which in oxides usually puts it 0.2 to 0.7 eV under the highest, and with nitrogen can put it further. Its conduction edge passes over up to as many empty levels that are spread over fewer than ten atoms.", "run_times": ["r²SCAN and HSE06 on the channel's crystal (8 atoms): 8 s on 16 vCPUs (Intel Xeon).", "melt, quench and vibrations of the glass with PET-MAD, 6 runs (99 atoms): 643 to 735 s each on 4 vCPUs (Intel Xeon).", "r²SCAN relaxation of the glass in the DFT code, 6 runs (99 atoms): 232 to 720 s each on 16 vCPUs (Intel Xeon).", "levels of the glass in the DFT code, once with HSE06 and twice with dielectric-dependent PBE0, 6 runs (99 atoms): 301 to 683 s each on 16 vCPUs (Intel Xeon).", "melt and quench of the insulator on the channel with PET-MAD, 10 runs (277 atoms): 645 to 2,069 s each on 16 vCPUs (AMD EPYC, Intel Xeon).", "r²SCAN relaxation of the stack in the DFT code, 10 runs (373 atoms): 207 to 551 s each on 16 vCPUs (Intel Xeon)."]}